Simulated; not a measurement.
{"material": "amorphous Si₃N₄", "defect": "interstitial Fe", "method": "These results are calculated by density functional theory, in the hybrid HSE06 unless a key names another functional. The film is modelled by 6 periodic cells, with no surface, which were chosen from 32 for a low energy, a wide gap and few dangling bonds. First learned NEP potentials quenched them from the melt at about 20 K/ps and a chosen density, with springs against gas molecules, and the learned PET-MAD-S 1.6 annealed those. r²SCAN then aged each by keeping whichever of over 100 local disturbances lowered it, and r²SCAN+rVV10 relaxed it to zero stress. Plain r²SCAN then relaxed its atoms once more. Each site is a random hollow of a cell. The film only relaxes about the defect, and isn't melted or annealed with it, so an impurity that was there during growth may be bonded otherwise. The search can move the defect by a bond or more, and to another place at each charge. Our plane-wave PAW DFT code relaxed each charge at fixed volume and spin, first in r²SCAN (500 eV) from distorted starts and from the neighbouring charges' structures, and then in HSE06 (450 eV) from the best of those, at Γ. Spin–orbit coupling and zero-point motion are left out. Charged cells have Kumagai and Oba's correction, and vertical levels that of Gake et al., both in our own code, with the film's dielectric constants from perturbation theory in r²SCAN, at Γ in one to three of its cells.", "known_error": "In our tests, mostly on vacancies, H and main-group guests in oxides and nitrides, a site's thermodynamic level in HSE06 moved by 0.05 eV in VASP at the same structures (root mean square), by 0.2 in a cell four times as large, and by 0.2 with 60% more starts, which moved a mean of six sites by 0.1. Most hardly moved, and a few by 1 eV or more. Those starts moved HSE06's vertical levels by 0.4 eV, and formation energies in both HSE06 and r²SCAN by 0.2, apart from two sites in Si₃N₄. Where we compared them, HSE06's gaps of such cells lay from about 1.5 eV under measured ones (SiO₂ and AlN) to about 1 over (Nb₂O₅), so whether a level near an edge is in a real film's gap isn't settled.", "check_against_measurements": "We found no measured level of an identified defect in an amorphous nitride. In HSE06, eleven vertical levels in amorphous oxides were 0.9 eV from measured absorption, photoemission and detrapping energies (root mean square), which misses our bar of 0.6, though an absorption also has the attraction that these leave out. The error in a change was 1.2 eV, against 2.1 for predicting none. HSE06's thermodynamic levels in two silicate glasses failed against redox potentials in melts: under 80% of pairs were in order, and changes were worse than predicting none. A melt compensates each charge and these cells don't, and the errors follow the defect's charge, by about 1 eV for each unit.", "definitions": "A level is the Fermi level at which two relaxed charges are equal in energy, whatever barrier lies between them. A vertical level keeps the atoms of its first charge, and has no attraction between electron and hole. Each method's edges are its own highest filled and lowest empty levels of the same cell with nothing added. They can be tail states, and they and the film's own traps can lie on the miscoordinated atoms that a fast quench leaves. U is the level at which a charge gains an electron less that at which it loses one. It is given only at sites where every carrier is on or beside the defect, and the spin on the Fe changes in both steps with no bond between anions made or broken, so its mean needn't be the difference of the mean levels. A carrier counts as spread if under about half of it lies in a sphere of 15 atoms' volume. So small a cell can't hold a shallow, hydrogen-like state. A state with no unpaired electron is spin-restricted. Each method has its own state of each charge, which is the lowest that it found, except that one with a spread carrier has to be 0.7 eV lower to count, and one with a carrier trapped elsewhere 0.5 eV. Charges that weren't tried can be lower, as the film itself can trap further carriers. A bond is any contact within 0.45 Å of the covalent radii's sum that no third atom bridges at over 80°. Formation energies have the Fermi level at the method's own valence edge, and exchange atoms with bcc Fe. They leave out what the glass itself gained, where undoing the defect shows a gain. If the Fe held all the change, its formal valence would be the charge. An atom's spin or share is that in its Voronoi cell.", "charges_tried": ["+3", "+2", "+1", "0"], "charges_left_out_as_too_large_for_the_cell": ["+4"], "site": "6 of 6", "place_angstrom": [0.74, 3.99, 8.46], "the_host_cells_atoms_by_number_of_bonds_in_r2scan": {"N": {"2": 1, "3": 60, "4": 3}, "Si": {"4": 46, "5": 2}}, "structure_before_relaxing_made_from_the_r2scan_host": {"lattice_angstrom": [[10.866, -0.088, 0.295], [-0.088, 10.494, 0.04], [0.295, 0.04, 10.724]], "positions_angstrom": {"N1": [0.56, 8.47, 8.02], "N2": [6.77, 1.31, 4.65], "N3": [5.46, 4.02, 6.15], "N4": [11.08, 0.32, 6.67], "N5": [6.6, 5.44, 7.87], "N6": [0.58, 2.93, 6.94], "N7": [1.44, 10.17, 0.39], "N8": [7.88, 6.0, 10.3], "N9": [8.5, 2.17, 2.71], "N10": [9.16, 0.1, 4.57], "N11": [7.4, 5.54, 5.11], "N12": [8.8, 4.0, 6.97], "N13": [10.14, 1.67, 0.5], "N14": [2.56, 9.46, 6.2], "N15": [0.53, 8.18, 5.36], "N16": [10.78, 8.97, 2.85], "N17": [2.85, 3.93, 5.92], "N18": [7.27, 5.29, 2.46], "N19": [3.77, 9.6, 8.88], "N20": [6.74, 8.08, 8.52], "N21": [9.9, 2.83, 4.82], "N22": [2.49, 5.02, 10.79], "N23": [3.82, 8.86, 0.98], "N24": [2.73, 0.16, 2.77], "N25": [8.17, 10.1, 2.03], "N26": [4.64, 6.51, 2.17], "N27": [5.17, 9.72, 3.69], "N28": [9.37, 2.07, 8.68], "N29": [5.74, 4.02, 1.01], "N30": [5.74, 1.39, 2.04], "N31": [5.2, 10.49, 7.02], "N32": [3.22, 2.82, 1.86], "N33": [2.08, 2.42, 10.16], "N34": [2.97, 1.57, 7.5], "N35": [4.16, 4.04, 8.75], "N36": [0.48, 3.46, 2.01], "N37": [10.99, 0.88, 2.86], "N38": [0.36, 0.39, 8.91], "N39": [8.87, 3.8, 0.54], "N40": [10.94, 6.4, 10.22], "N41": [3.0, 8.14, 3.52], "N42": [2.31, 6.0, 8.01], "N43": [2.71, 6.46, 5.18], "N44": [4.73, 4.79, 3.91], "N45": [5.19, 7.09, 4.96], "N46": [8.89, 6.88, 6.83], "N47": [2.33, 7.55, 10.11], "N48": [9.02, 7.32, 1.6], "N49": [9.65, 6.61, 4.09], "N50": [7.03, 9.1, 5.88], "N51": [7.68, 1.71, 10.8], "N52": [6.64, 2.66, 8.36], "N53": [9.05, 9.47, 7.54], "N54": [0.88, 6.53, 1.98], "N55": [0.31, 5.39, 5.89], "N56": [9.08, 8.6, 9.98], "N57": [6.46, 8.27, 0.68], "N58": [6.57, 10.36, 9.38], "N59": [4.82, 1.87, 10.21], "N60": [4.96, 6.52, 9.99], "N61": [7.26, 7.85, 3.43], "N62": [4.25, 1.96, 4.33], "N63": [1.7, 2.18, 4.42], "N64": [8.2, 1.24, 6.52], "Si65": [0.89, 9.34, 6.56], "Si66": [2.95, 9.13, 10.43], "Si67": [10.32, 6.74, 5.67], "Si68": [1.88, 3.47, 0.88], "Si69": [6.73, 0.32, 6.06], "Si70": [2.07, 5.41, 6.33], "Si71": [3.76, 9.37, 2.68], "Si72": [5.75, 5.49, 5.22], "Si73": [10.85, 1.45, 8.01], "Si74": [4.27, 3.53, 5.05], "Si75": [6.41, 1.53, 9.67], "Si76": [9.79, 2.87, 1.7], "Si77": [5.62, 3.99, 7.84], "Si78": [1.17, 6.35, 0.41], "Si79": [3.48, 2.45, 9.13], "Si80": [1.11, 10.22, 2.11], "Si81": [9.62, 10.22, 3.07], "Si82": [3.46, 5.54, 9.41], "Si83": [9.39, 6.96, 10.65], "Si84": [1.24, 7.14, 8.8], "Si85": [5.44, 9.52, 8.44], "Si86": [6.53, 6.42, 9.26], "Si87": [8.01, 6.3, 3.68], "Si88": [8.48, 1.75, 4.43], "Si89": [5.54, 5.07, 2.37], "Si90": [2.92, 1.78, 3.28], "Si91": [7.44, 4.7, 0.83], "Si92": [7.69, 8.43, 1.91], "Si93": [6.12, 8.46, 4.52], "Si94": [4.84, 7.47, 0.77], "Si95": [11.19, 2.34, 3.77], "Si96": [7.95, 5.44, 6.74], "Si97": [9.18, 2.37, 10.31], "Si98": [10.43, 7.3, 2.68], "Si99": [4.79, 2.54, 1.08], "Si100": [10.35, 3.78, 6.24], "Si101": [3.87, 6.66, 3.83], "Si102": [8.17, 2.56, 7.61], "Si103": [7.41, 8.99, 9.97], "Si104": [7.93, 8.29, 7.11], "Si105": [7.45, 1.14, 1.7], "Si106": [10.16, 9.35, 8.9], "Si107": [2.25, 8.09, 5.03], "Si108": [3.48, 10.44, 7.3], "Si109": [5.49, 0.96, 3.66], "Si110": [2.04, 2.47, 6.17], "Si111": [0.99, 1.05, 10.33], "Si112": [9.46, 0.06, 6.2], "Fe113": [0.74, 3.99, 8.46]}}, "gap_in_hse06_ev": 3.91, "gap_in_r2scan_ev": 3.02, "levels": [{"charges": "+3/+2", "above_valence_edge_in_hse06_ev": -0.82, "below_conduction_edge_in_hse06_ev": 4.74, "above_valence_edge_in_r2scan_ev": -1.01, "notes_on_hse06": ["Here it lies below the valence edge, so charge +3 is at best metastable."]}, {"charges": "+2/+1", "above_valence_edge_in_hse06_ev": 2.0, "below_conduction_edge_in_hse06_ev": 1.91, "above_valence_edge_in_r2scan_ev": 1.23}, {"charges": "+1/0", "above_valence_edge_in_hse06_ev": 2.74, "below_conduction_edge_in_hse06_ev": 1.17, "above_valence_edge_in_r2scan_ev": 1.73}], "vertical_levels": [{"from_charge": "+3", "to_charge": "+2", "above_valence_edge_in_hse06_ev": -0.06, "below_conduction_edge_in_hse06_ev": 3.98, "notes_on_hse06": ["Here it lies within the valence band."]}, {"from_charge": "+2", "to_charge": "+1", "above_valence_edge_in_hse06_ev": 2.9, "below_conduction_edge_in_hse06_ev": 1.01}, {"from_charge": "+1", "to_charge": "+2", "above_valence_edge_in_hse06_ev": 0.84, "below_conduction_edge_in_hse06_ev": 3.07}, {"from_charge": "0", "to_charge": "+1", "above_valence_edge_in_hse06_ev": 1.53, "below_conduction_edge_in_hse06_ev": 2.38}], "u_by_charge_in_hse06_ev": {"+2": 2.82, "+1": 0.74}, "states_in_hse06": [{"charge": "+3", "unpaired_electrons": 5, "carriers": "on or beside the defect", "formation_energy_in_r2scan_ev": 0.9, "correction_included_in_hse06_ev": 2.39, "bonds_of_the_added_Fe": "N at 1.88, N at 2.27, N at 2.30, N at 2.31 Å", "atoms_with_most_spin": [{"atom": "Fe113", "spin": 4.06}, {"atom": "N42", "spin": 0.47, "from_the_added_atom_angstrom": 1.9, "bonds": "Si at 1.74, Si at 1.76, Fe at 1.88 Å"}], "other_minima": [{"uncorrected_energy_over_this_in_hse06_ev": -0.17, "unpaired_electrons": 3, "carriers": "some trapped elsewhere in the film"}], "unpaired_electrons_tried_in_either_method": [1, 3, 5], "starts": {"HSE06": 3, "r²SCAN": 21}, "largest_force_ev_per_angstrom": 0.014, "relaxed_positions_of_atoms_that_moved_over_0.15_angstrom": {"N6": [0.6, 3.02, 7.07], "N8": [8.13, 6.11, 10.16], "N16": [10.68, 8.93, 2.7], "N22": [2.6, 4.97, 10.9], "N24": [2.67, 0.03, 2.85], "N29": [5.0, 4.07, 0.92], "N32": [3.03, 2.57, 1.93], "N33": [1.98, 2.58, 10.09], "N35": [4.24, 4.01, 8.91], "N39": [9.08, 3.95, 0.62], "N40": [11.12, 6.29, 10.14], "N42": [1.85, 5.83, 7.82], "N48": [9.03, 7.02, 1.46], "N51": [7.65, 1.9, 10.85], "N55": [0.25, 5.34, 5.69], "N56": [9.21, 8.7, 10.01], "N60": [5.22, 6.44, 10.19], "N63": [1.64, 2.03, 4.53], "Si68": [1.82, 3.42, 1.06], "Si70": [1.95, 5.37, 6.13], "Si78": [1.38, 6.44, 0.41], "Si82": [4.34, 4.95, 10.4], "Si83": [9.58, 7.06, 10.45], "Si84": [1.36, 7.22, 8.74], "Si90": [2.84, 1.63, 3.4], "Si91": [8.13, 5.32, 0.99], "Si94": [4.96, 7.54, 0.83], "Si99": [4.58, 2.38, 1.13], "Fe113": [1.29, 4.52, 9.06]}}, {"charge": "+2", "unpaired_electrons": 4, "carriers": "on or beside the defect", "lowest_of_the_charges_tried_at_fermi_levels": "below 2.00 eV", "formation_energy_in_r2scan_ev": -0.11, "correction_included_in_hse06_ev": 1.11, "bonds_of_the_added_Fe": "N at 1.93, N at 2.23, N at 2.28, N at 2.46 Å", "atoms_with_most_spin": [{"atom": "Fe113", "spin": 3.67}, {"atom": "N42", "spin": 0.11, "from_the_added_atom_angstrom": 1.9, "bonds": "Si at 1.69, Si at 1.70, Fe at 1.93 Å"}], "other_minima": [{"uncorrected_energy_over_this_in_hse06_ev": 0.31, "unpaired_electrons": 4}], "unpaired_electrons_tried_in_either_method": [0, 2, 4], "starts": {"HSE06": 2, "r²SCAN": 15}, "largest_force_ev_per_angstrom": 0.017, "relaxed_positions_of_atoms_that_moved_over_0.15_angstrom": {"N8": [8.12, 6.14, 10.17], "N16": [10.68, 8.92, 2.71], "N22": [2.64, 4.97, 10.95], "N29": [5.03, 4.07, 0.92], "N32": [3.05, 2.58, 1.94], "N35": [4.22, 4.0, 8.93], "N39": [9.05, 3.96, 0.63], "N40": [11.09, 6.42, 10.17], "N42": [1.94, 5.93, 7.76], "N48": [9.0, 7.05, 1.48], "N51": [7.67, 1.89, 10.85], "N55": [0.23, 5.33, 5.66], "N56": [9.19, 8.74, 10.02], "N60": [5.23, 6.44, 10.2], "N63": [1.64, 2.03, 4.53], "Si68": [1.84, 3.43, 1.06], "Si70": [1.94, 5.41, 6.14], "Si78": [1.32, 6.43, 0.37], "Si82": [4.34, 4.95, 10.44], "Si83": [9.58, 7.12, 10.46], "Si86": [6.68, 6.45, 9.26], "Si90": [2.85, 1.63, 3.4], "Si91": [8.13, 5.34, 0.99], "Si97": [9.18, 2.52, 10.35], "Si99": [4.6, 2.39, 1.14], "Fe113": [1.79, 4.39, 8.91]}}, {"charge": "+1", "unpaired_electrons": 3, "carriers": "on or beside the defect", "lowest_of_the_charges_tried_at_fermi_levels": "above 2.00 eV and below 2.74 eV", "formation_energy_in_r2scan_ev": 1.12, "correction_included_in_hse06_ev": 0.44, "bonds_of_the_added_Fe": "N at 2.32, N at 2.39, N at 2.42, N at 2.43, N at 2.46 Å", "atoms_with_most_spin": [{"atom": "Fe113", "spin": 2.96}], "unpaired_electrons_tried_in_either_method": [1, 3, 5], "starts": {"HSE06": 2, "r²SCAN": 16}, "largest_force_ev_per_angstrom": 0.01, "relaxed_positions_of_atoms_that_moved_over_0.15_angstrom": {"Fe113": [0.93, 4.22, 9.06]}}, {"charge": "0", "unpaired_electrons": 2, "carriers": "on or beside the defect", "lowest_of_the_charges_tried_at_fermi_levels": "above 2.74 eV", "formation_energy_in_r2scan_ev": 2.85, "bonds_of_the_added_Fe": "N at 2.00, N at 2.05, Si at 2.34, Si at 2.45 Å", "atoms_with_most_spin": [{"atom": "Fe113", "spin": 2.5}, {"atom": "Si73", "spin": -0.21, "from_the_added_atom_angstrom": 2.3, "bonds": "N at 1.73, N at 1.76, N at 1.79, N at 1.84, Fe at 2.34 Å"}], "other_minima": [{"uncorrected_energy_over_this_in_hse06_ev": 0.22, "unpaired_electrons": 2, "carriers": "some trapped elsewhere in the film"}, {"uncorrected_energy_over_this_in_hse06_ev": 0.22, "unpaired_electrons": 4, "carriers": "some trapped elsewhere in the film"}], "unpaired_electrons_tried_in_either_method": [0, 2, 4], "starts": {"HSE06": 4, "r²SCAN": 16}, "largest_force_ev_per_angstrom": 0.028, "relaxed_positions_of_atoms_that_moved_over_0.15_angstrom": {"N38": [0.24, 0.28, 9.01], "Si73": [10.97, 1.52, 8.2], "Fe113": [1.2, 3.48, 8.79]}}]}